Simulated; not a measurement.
{"material": "Pnma SrNbO₃(010) on P4/mmm Sr₂Nb₅O₉(001)", "family": "joints between two conductors", "design": {"substrate": "Sr2Nb5O9", "film": "SrNbO3", "fit": 1}, "method": "One abrupt interface between two stoichiometric slabs in vacuum, at 0 K, with the film strained to the substrate. Indices are on the axes of each space group's standard setting. Each crystal was relaxed beforehand in r²SCAN+rVV10 in VASP. The learned potential PET-MAD ranked its faces and endings, and with D3 chose the arrangement, and but for magnetic metals and some other magnets set the film's thinning and inner displacements and each slab's far face, which DFT holds as they are. r²SCAN+rVV10 in our DFT code (PAW, 480 eV, dipole correction) relaxed up to 6 Å on each side of the interface, and the same atoms of each slab alone, for up to three pairs of endings. The values are those of the pair with the highest work of separation less the cost of its two cuts, which is the potential's less what the bare slabs gain in DFT.", "check_against_measurements": {"summary": "The works were compared with published values for 30 pairs. The 6 pairs of solid elements, whose values rest on estimated surface energies, were 0.27 J/m² off (root mean square), but the 24 of a metal on a carbide, nitride or boride, mostly measured as liquid drops and then raised by 28% (the median by which the solid metals' calculated surface energies exceed their liquids' measured surface tensions), were 1.3 J/m² too high on average, and their differences hardly beat predicting none (1.15 against 1.26 J/m²). The work functions of 41 faces, nearly all of elements, were 0.31 eV off, and 0.11 eV too low on average. Works between other compounds, and the distance, are unchecked. About a fifth of the library was added after this comparison: most of its magnets, ordered alloys and semimetals, every crystal of over 24 atoms, and those with Pr, Nd or a noble gas.", "properties": {"work of separation": {"bar": "missed, with an error in a change of 1.18 J/m², against a bar of 0.45 and 1.44 for predicting no change", "least_change_taken_as_resolved": "1.45 J/m²"}, "contact potential": {"bar": "missed, with an error in a change of 0.41 eV, against a bar of 0.30 and 0.82 for predicting no change", "least_change_taken_as_resolved": "0.45 eV"}}}, "warnings": ["SrNbO₃ is taken to have no magnetic order, and so has no spin here, whether or not r²SCAN would give it a moment.", "Nothing tests how far the two crystals would react in time, or whether this interface could be grown. Other faces, endings or oxygen contents can give very different values."], "substrate": {"formula": "Sr2Nb5O9", "space_group": "P4/mmm", "lattice_lengths_A": [4.14, 4.14, 12.001], "face": "(001)", "cells_in_the_ending": 1, "outer_planes_before_relaxing": "SrO, NbO₂ at 2.0 Å", "on_the_relaxed_bare_face": "each element's outermost atom lies at a depth of 0.0 Å for O, 0.3 Å for Sr and 1.9 Å for Nb", "bare_work_function_eV": 0.98}, "film": {"formula": "SrNbO3", "space_group": "Pnma", "lattice_lengths_A": [5.676, 8.051, 5.684], "face": "(010)", "cells_in_the_ending": 1, "outer_planes_before_relaxing": "Nb₂O₄, Sr₂O₂ at 2.1 Å", "on_the_relaxed_bare_face": "each element's outermost atom lies at a depth of 0.0 Å for O, 0.1 Å for Nb and 1.8 Å for Sr", "note": "The lattice lengths are the unstrained crystal's, and the bare levels the strained film's.", "bare_work_function_eV": 2.15}, "fit": "1 cell of SrNbO₃(010) on 2 of Sr₂Nb₅O₉(001), with [001] along [110], in 34.3 Å² and 62 atoms; the film is strained by +3.1% and +3.0% in the plane and −1.5% along its normal", "values": {"work_of_separation_J_per_m2": 2.81, "shortest_distance_across_A": 1.99, "contact_potential_eV": 1.17}, "standard_errors": {}, "definitions": {"work_of_separation_J_per_m2": "The energy to part the interface into two relaxed slabs, with the film still strained.", "shortest_distance_across_A": "The shortest distance between an atom of the substrate and one of the film.", "contact_potential_eV": "The film's work function less the substrate's, on the bare faces that join."}, "search": ["the learned potential PET-MAD, with D3's dispersion, relaxed 32 placings of 4 pairs of endings, and has a work of separation of 2.97 J/m² for this one", "Sr₂Nb₅O₉ ends, before relaxing and in one cell of its face, in SrO, NbO₂ at 2.0 Å", "SrNbO₃ ends, before relaxing and in one cell of its face, in Nb₂O₄, Sr₂O₂ at 2.1 Å"], "other_endings": ["in the same DFT with Sr₂Nb₅O₉ ending in NbO₂, Nb₂O at 2.1 Å and SrNbO₃ ending in Sr₂O₂, Nb₂O₄ at 2.0 Å, which ranks 0.17 J/m² behind: contact potential −0.96 eV and work of separation 2.63 J/m², with a bare work function of 2.93 eV for Sr₂Nb₅O₉, a bare work function of 1.97 eV for SrNbO₃ and O–Nb nearest across (its joined cell's furthest atom, of O, moved 0.13 Å)", "in the same DFT with Sr₂Nb₅O₉ ending in NbO₂, Nb₂O at 2.1 Å, which ranks 0.53 J/m² behind: contact potential −0.77 eV and work of separation 2.29 J/m², with a bare work function of 2.93 eV for Sr₂Nb₅O₉ and Nb–O nearest across (its joined cell's furthest atom, of O, moved 0.25 Å)"], "bonding": "shortest distance across 1.99 Å (Nb–O, the film's atom first); contacts within 1.17 times their covalent radii and 0.7 Å of both atoms' shortest: Nb–O 5.8 per nm² at 1.99 Å, O–Sr 23.3 per nm² at 2.80–3.05 Å", "structure": {"cell_A": [[4.14, 4.14, 0.0], [-4.14, 4.14, 0.0], [0.0, 0.0, 35.84]], "symbols": "O O Nb Nb Nb O Nb O O Sr O Nb O O O Sr O O Nb Nb Nb O Nb O O Sr O Nb O O O Sr Sr Sr O O O O Nb Nb O O Sr Sr O O O O Nb Nb O O Sr Sr O O O O Nb Nb O O", "substrate_atoms": 32, "positions_from_the_learned_potential_A": [[0.0, 2.07, 6.95], [-2.08, 4.14, 6.95], [2.08, 2.08, 7.07], [0.0, 2.07, 9.01], [-2.07, 4.13, 9.01], [-4.14, 4.14, 9.14], [-2.07, 6.21, 11.05], [0.0, 2.07, 11.2], [-2.07, 4.14, 11.2], [0.01, 0.02, 12.95], [1.98, 2.0, 13.13], [-2.05, 6.22, 15.05], [0.01, 2.05, 15.22], [-2.05, 4.14, 15.19], [-1.9, 6.34, 17.04], [0.01, 8.26, 16.99], [0.0, 6.21, 6.95], [2.06, 4.14, 6.95], [-2.06, 2.08, 7.07], [0.0, 6.21, 9.01], [2.07, 4.13, 9.01], [0.0, 4.14, 9.14], [-2.07, 2.07, 11.05], [0.0, 6.21, 11.2], [2.07, 4.14, 11.2], [-0.01, 4.13, 12.95], [-1.98, 2.14, 13.13], [2.07, 6.2, 15.05], [0.01, 6.22, 14.97], [2.06, 4.14, 15.01], [1.9, 6.1, 17.04], [0.01, 4.13, 16.99], [-0.19, 4.12, 28.62], [-0.01, 0.22, 28.62], [-2.26, 5.93, 28.89], [-1.74, 2.21, 28.89], [-0.01, 6.3, 27.14], [1.99, 4.16, 27.1], [2.03, 6.22, 26.97], [2.07, 2.11, 26.97], [-0.01, 2.04, 26.73], [-2.03, 4.15, 26.77], [0.04, 4.09, 24.88], [-4.09, 4.1, 24.88], [2.24, 2.26, 24.97], [1.85, 6.07, 24.97], [-2.02, 4.14, 23.12], [0.01, 2.03, 23.15], [-2.06, 6.21, 22.98], [-2.06, 2.07, 22.98], [2.04, 4.14, 22.85], [0.01, 6.25, 22.82], [-0.01, 4.16, 20.97], [4.12, 4.16, 20.97], [1.9, 1.92, 21.0], [-1.88, 2.2, 21.0], [0.0, 6.25, 19.19], [2.04, 4.14, 19.15], [-2.06, 2.08, 19.02], [-2.07, 6.21, 19.02], [0.0, 2.03, 18.87], [-2.02, 4.14, 18.91]], "relaxed_positions_A": [[0.0, 2.07, 6.95], [-2.08, 4.14, 6.95], [2.08, 2.08, 7.07], [0.0, 2.07, 9.01], [-2.07, 4.13, 9.01], [-4.14, 4.14, 9.14], [-2.07, 6.21, 11.05], [0.0, 2.07, 11.2], [-2.07, 4.14, 11.2], [0.01, 0.01, 12.91], [2.01, 2.02, 13.12], [-2.06, 6.22, 15.05], [0.0, 2.06, 15.22], [-2.06, 4.14, 15.19], [-1.91, 6.33, 17.05], [0.01, 8.27, 16.98], [0.0, 6.21, 6.95], [2.06, 4.14, 6.95], [-2.06, 2.08, 7.07], [0.0, 6.21, 9.01], [2.07, 4.13, 9.01], [0.0, 4.14, 9.14], [-2.07, 2.07, 11.05], [0.0, 6.21, 11.2], [2.07, 4.14, 11.2], [-0.01, 4.13, 12.91], [-2.0, 2.12, 13.12], [2.07, 6.2, 15.05], [0.0, 6.22, 14.99], [2.06, 4.14, 15.02], [1.91, 6.09, 17.05], [0.01, 4.14, 16.98], [-0.19, 4.12, 28.63], [-0.0, 0.22, 28.64], [-2.26, 5.93, 28.91], [-1.73, 2.22, 28.9], [-0.01, 6.3, 27.15], [1.99, 4.16, 27.12], [2.03, 6.22, 26.99], [2.07, 2.11, 26.99], [-0.01, 2.04, 26.75], [-2.03, 4.15, 26.79], [0.04, 4.09, 24.9], [-4.09, 4.1, 24.9], [2.24, 2.26, 24.99], [1.86, 6.07, 24.99], [-2.02, 4.14, 23.13], [0.01, 2.03, 23.16], [-2.06, 6.21, 22.99], [-2.06, 2.07, 22.98], [2.04, 4.14, 22.85], [0.01, 6.25, 22.83], [-0.0, 4.16, 20.98], [4.12, 4.15, 20.97], [1.91, 1.93, 21.0], [-1.9, 2.2, 21.0], [0.0, 6.24, 19.19], [2.05, 4.14, 19.16], [-2.06, 2.08, 19.03], [-2.07, 6.21, 19.03], [0.0, 2.04, 18.88], [-2.04, 4.14, 18.91]], "largest_force_eV_per_A": 0.015}, "run_times": ["structure search with the learned potential PET-MAD and D3 (62 atoms): 199 s on 16 vCPUs (AMD EPYC).", "r²SCAN+rVV10 relaxation of a slab in our DFT code, 4 runs (30 to 62 atoms): 74 to 1,802 s each on 16 vCPUs (AMD EPYC, Intel Xeon).", "r²SCAN+rVV10 single point of a slab in our DFT code, 4 runs (30 to 62 atoms): 72 to 320 s each on 16 vCPUs (AMD EPYC, Intel Xeon).", "r²SCAN+rVV10 relaxation of a slab in our DFT code, 3 runs (32 to 62 atoms): 50 to 278 s each on 16 vCPUs (AMD EPYC).", "r²SCAN+rVV10 single point of a slab in our DFT code, 3 runs (32 to 62 atoms): 39 to 88 s each on 16 vCPUs (AMD EPYC, Intel Xeon)."]}